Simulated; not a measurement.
{"formula": "YAgZn2", "space_group": "Cmcm", "property": "optical response and colour of a metal", "method": {"name": "r²SCAN", "program": "dft", "known_error": "In our tests on 21 metals, its reflectance near 633 nm missed the measured one by 4 percentage points in the median, but by 19 to 28 in copper, TiN and AuAl₂, and in an earlier test by 38 in VN."}, "notes": ["The spectrum is that of independent particles, without local fields or spin–orbit coupling. The free electrons' damping isn't calculated, but taken as 0.1 eV. The transitions between bands are smeared by 0.1 eV, and their lifetimes, which would smooth peaks and dips, are left out.", "A reflectance is a flat surface's at normal incidence, and the colour is that of its mirror reflection in daylight. They and ε are means over polarisations. The film is free-standing and has that mean ε, and the sunlight is AM1.5G. The sphere is far smaller than the wavelength, and a value for a range is a mean over photon energy.", "r²SCAN puts the filled d bands of Ag too high, so any transitions from them begin too low, in a true metal by some tenths of an eV.", "The lowest plasmon is taken as the first energy at which ε₁ rises through zero with an ε₂ under 2, or under 5 if that zero is sharp. The strongest peak of energy loss can lie far higher. Over 8 eV ε₁ often grazes zero, so the plasmon can be many eV wide, and another zero could have counted. Its energy hasn't been tested against measurement."], "structure": {"cell": {"a": 4.551, "b": 10.073, "c": 6.619}, "sites": [["Y", "4c", 0, 0.0952, 0.25], ["Ag", "4c", 0, 0.7979, 0.25], ["Zn", "8f", 0, 0.3813, 0.0606]], "relaxed_in": "r²SCAN", "starting_structure": "a calculated one from the Alexandria database"}, "values": {"unscreened_plasma_energy_of_free_electrons_eV": 4.73, "least_unscreened_plasma_energy_over_polarisations_eV": 4.05, "polarisation_of_plasmon_and_onset": "along c", "lowest_plasmon_eV": 11.57, "interband_onset_eV": null, "reflectance_percent": {"450 nm": 50, "550 nm": 54, "633 nm": 59, "650 nm": 62}, "permittivity_at_633_nm": {"ε1": -6.5, "ε2": 12}, "interband_ε2": {"0.5 eV": 81, "0.75 eV": 44, "1 eV": 32, "1.25 eV": 23, "1.5 eV": 19, "2 eV": 12, "3 eV": 9.8, "5 eV": 6.3}, "plasmonic_quality_−ε1/ε2_at_633_nm": 0.54, "colour_CIELAB": {"L*": 78, "a*": 1, "b*": 4, "C*": 4}, "sunlight_absorbed_by_an_opaque_piece_percent": 35, "daylight_through_a_10_nm_film_percent": 32, "width_of_hyperbolic_range_eV": 0.0, "absorption_of_a_small_sphere_in_water_um2_per_um3": {"400 to 700 nm": 22, "700 to 1350 nm": 5.2}, "mean_interband_ε2_from_800_to_2500_nm": 35}, "ground_state": {"method": "r²SCAN", "program": "dft", "energy_above_hull_meV_per_atom": 47, "magnetic_order": "none"}, "notes_on_the_results": {"notes": ["The free electrons' plasma energy is 4.73 eV (4.0 along a, 4.5 along b and 5.5 along c). The plasmon is given for light polarised along c, where the crystal conducts best. That polarisation's ε₁ first rises through zero at 4.55 eV, but with an ε₂ of 4.5 that is too damped to count as a plasmon. With such a loss a zero counts only if its width is under a fifth of its energy, and this one's width is 1.27 eV. The lowest zero that is sharp, or has little loss, is the plasmon at 11.57 eV.", "Up to 8 eV, the mean ε₂ of the transitions between bands has a local peak of 7.4 at 5.3 eV. For light polarised along c, the ε₂ of the transitions between bands is already over 1 at 0.3 eV, the lowest energy that is looked at, so no onset is given. A clear window, in which it stays under 1 just above the plasmon, is looked for only where the plasmon lies under 5 eV.", "At 633 nm, depending on the polarisation, it reflects 60% along a, 60% along b and 58% along c, a contrast of 2 points.", "Between 0.5 and 5 eV, a small sphere of it in water absorbs with its most prominent peak at 4.20 eV, where its cross-section for each volume is 84 μm² per μm³ and ε is −3.0 + 3.7i for the polarisation that absorbs most. The sphere's plasmon needs ε₁ near −3.5 and a small ε₂.", "From 2.82 eV to 3.83 eV, ε₁ is negative for one polarisation and positive for another, and that is the widest of several such stretches. But to count as hyperbolic it has to be larger in size than ε₂ in both, and no such range is 0.05 eV wide. Within that stretch it comes nearest at 3.28 eV, where ε is 2.3 + 9.3i along a, −5.5 + 7.9i along b and −3.3 + 11i along c."]}, "run_times": {"this_property": ["r²SCAN single point with independent-particle optics (8 atoms, 480 k-points, 240-point k-mesh for the optics, 111 bands, k·p interpolation between the k-points): 92 s on 4 vCPUs (AMD EPYC)."]}}